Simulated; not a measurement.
{"step": "Ir(CH3CH(CH2)CH3)F5* → Ir(CH3C(CH2)CH3)F5* + H*", "abbreviations": {"CH3CH(CH2)CH3": "isobutyl, C4H9"}, "face": "IrAl(110)", "about": "Part of a network of reactions for the thermal atomic layer deposition of IrAl on itself. The slab was cut from the crystal at rev-vdW-DF2's lattice (a = 3.006 Å), and is 6.5 Å thick, with its lowest 50% of atoms held and Al and Ir outermost. In rev-vdW-DF2 it had the lowest surface energy, by only 1 to 3%, of 8 endings of 5 low-index faces that aren't polar, each in its smallest cell, at chemical potentials midway between those of the film's equilibria with its two neighbouring solids. In rev-vdW-DF2's tests of this slab with Cl, CO and an adatom, a finer k-mesh than the energies' moved an energy of adsorption by up to 0.04 eV (2.2%), a wider cell (where the site was the same) by 0.02 eV (1.0%), and more held layers by 0.08 eV (4.1%), where the percentages are of those energies' mean size.", "method": "Plane-wave PAW DFT in our DFT code. rev-vdW-DF2 made the structures and vibrations, from starts that learned potentials proposed, and r²SCAN+rVV10, optB88-vdW and RPBE are single points on those structures. optB88-vdW is close kin to rev-vdW-DF2, so their agreement shows little, and RPBE has no dispersion, so it binds large fragments too weakly. A star marks what is adsorbed. Each fragment is alone in its cell on a clean face, where a film that grows is crowded and rough. Energies are electronic, with no zero-point energy unless they say so. The slab is Al56Ir56, with its lowest 56 atoms held, in a cell of 1.79 nm² by 25 Å, with a dipole correction. Its k-mesh is 2×2 shifted for structures and 2×2 shifted for energies, which are extrapolated from a Gaussian smearing of 0.2 eV. Each energy had a search for lower electronic states. rev-vdW-DF2's also tested for a magnet, and the other methods have spin only where it found one. Wavenumbers are with the slab held still, so by the reduced mass the stretch of a bond to one of its atoms is too low, by up to about half where that atom is much the lighter. Reactants and products are each at their lowest found, and apart, from runs that aren't among those timed here. Atoms count as bonded within 1.22 times the sum of their covalent radii plus 0.1 Å, and hollows of different stacking aren't told apart.", "search": "The learned potential PET-MAD began 36 scans and 80 guesses with the bonds half made, and refined the lowest. Another learned potential climbed from 32 copies of the lowest tops. A second search began from a low pose of Ir(CH3CH(CH2)CH3)F5* that DFT had relaxed, and DFT also tried pulling that apart. DFT tried 4 of the lowest paths, and a lower one may exist. Moves between sites and conformers are taken to be faster than the step. One calculator jumped between all these structures, which is the likely cause of any warning on its trajectory's energy.", "known_errors": ["Against 15 barriers of small molecules on Ru, Rh, Ir and NiAl, derived from measurements (three are those of functionals that match molecular beams, one of them RPBE), the mean absolute error was 0.41 eV (46% of the mean size) in rev-vdW-DF2, 0.50 (55%) in r²SCAN+rVV10, 0.35 (39%) in optB88-vdW and 0.16 (18%) in RPBE. On average rev-vdW-DF2 put the 7 from the gas 0.56 eV (77%) too low, the 5 splittings on the surface 0.29 eV (31%) too low and the 3 recombinations 0.28 eV (22%) too high. In rev-vdW-DF2, 29 differences between them of over 0.2 eV (0.87 on average) were 58% off, and 86% had the right sign. So rev-vdW-DF2 missed our pass mark (0.2 eV and 25%, with differences under 50% off and 85% right in sign). RPBE met it. Trends between faces are barely tested. No measured case had a halogen, a precursor or a large ligand, or was on Mo or a silicide.", "In all 26 whole reactions that were checked against tabulated enthalpies (of metal halides, carbonyls and RuO₄), all four methods put the way from the gaseous precursor to the film too far uphill, by a mean 1.6 to 1.9 eV a molecule (47% to 57% of the mean size). Their spread doesn't show this error, and how it's shared among the steps is unknown.", "A random 162 steps were searched again on PET-MAD alone, about three times as hard and from another seed. In rev-vdW-DF2 its top was over 0.1 eV lower (about 14% of a typical barrier) in 24, and that much higher in 11. Only 10 of the lower ones were converged saddles that lead to the products, and those were at most 0.5 eV lower.", "As a test of the program alone, VASP made r²SCAN+rVV10 single points on the same structures for 1099 steps of smaller fragments without spin. Its barriers differed from our DFT code's by a mean 0.004 eV (0.6% of their mean size), and by at most 0.03."], "outcome": "The top is a saddle that was converged on DFT's forces, with a negative curvature along its mode. DFT relaxations from its two sides gave the structures before and after it. Those could stop at 0.05 eV/Å, so either may be a shelf and no true minimum.", "top_above_the_reactants_eV": {"rev-vdW-DF2": 0.73, "r²SCAN+rVV10": 0.72, "optB88-vdW": 0.76, "RPBE": 0.72, "range": "0.04 eV, 5% of their mean size (0.04 eV without RPBE)"}, "reaction_energy_eV": {"rev-vdW-DF2": -0.14, "r²SCAN+rVV10": -0.21, "optB88-vdW": -0.11, "RPBE": -0.36, "range": "0.25 eV, 122% of their mean size (0.10 eV without RPBE)", "signs": "agree"}, "rates": {"about": "By transition-state theory, at kT/h over the highest in free energy of the top and the two sides, with no tunnelling, diffusion or count of equivalent paths. Where two fragments meet, a constant is per site, and is to be multiplied by both coverages. The adsorbate's atoms vibrate harmonically on a rigid slab, with imaginary modes and those under 50 cm⁻¹ raised to that, which understates the entropy of what is loosely bound.", "°C": [200, 300, 400], "forward": {"rev-vdW-DF2_zero_point_change_to_the_top_eV": -0.16, "rev-vdW-DF2_prefactor_over_the_top_at_300_°C_per_s": "6.7e+12", "log10_rate_constant_per_s": {"rev-vdW-DF2": [6.7, 7.8, 8.6], "r²SCAN+rVV10": [6.8, 7.9, 8.7], "optB88-vdW": [6.3, 7.5, 8.4], "RPBE": [6.7, 7.9, 8.7], "range": [0.5, 0.4, 0.3], "range_without_RPBE": [0.5, 0.4, 0.3]}}, "backward": {"rev-vdW-DF2_zero_point_change_to_the_top_eV": -0.09, "rev-vdW-DF2_prefactor_over_the_top_at_300_°C_per_s": "4.6e+12", "log10_rate_constant_per_s": {"rev-vdW-DF2": [4.3, 5.8, 6.8], "r²SCAN+rVV10": [3.7, 5.3, 6.4], "optB88-vdW": [4.3, 5.8, 6.8], "RPBE": [2.0, 3.9, 5.2], "range": [2.3, 1.9, 1.6], "range_without_RPBE": [0.6, 0.5, 0.4]}}}, "in_rev-vdW-DF2": {"apart": {"Ir(CH3CH(CH2)CH3)F5*": "Ir to 1 Ir; F to 1 Al (×3)", "Ir(CH3C(CH2)CH3)F5*": "F to 1 Al (×3)", "H*": "H to 1 Ir"}, "along_the_path": {"before": {"eV_against_the_top_on_the_structures_mesh": -0.72, "parting_C5–H6_Å": 1.15, "bonded": "Ir to 1 Ir; F to 1 Al (×3)"}, "top": {"eV_against_the_top_on_the_structures_mesh": 0.0, "parting_C5–H6_Å": 2.15, "bonded": "Ir to 1 Ir; H to 1 Ir; F to 1 Al (×3)"}, "after": {"eV_against_the_top_on_the_structures_mesh": -0.78, "parting_C5–H6_Å": 3.55, "bonded": "H to 1 Ir; F to 1 Al (×3)"}}, "at_the_top": {"bonds_to_the_slab_Å": {"Ir1–Ir(s)": [2.91], "H6–Ir(s)": [1.65], "F15–Al(s)": [1.78], "F16–Al(s)": [1.77], "F17–Al(s)": [1.76]}, "own_bonds_Å": {"Ir1–C2": 2.07, "C2–C5": 1.45, "C5–C7": 1.48, "C5–C11": 1.48, "Ir1–F15": 2.2, "Ir1–F16": 2.32, "Ir1–F17": 2.25, "Ir1–F18": 1.91, "Ir1–F19": 1.9}, "bader_charge_e": -1.87, "bader_charges_e": {"Ir1": 1.4, "C2": -0.09, "C5": 0.02, "C7": 0.0, "C11": 0.01, "F15": -0.81, "F16": -0.82, "F17": -0.82, "F18": -0.53, "F19": -0.53}, "work_function_eV": {"clean": 5.18, "with_it": 5.19}, "d_band_centre_of_the_bonded_atoms_when_clean_eV": -1.7, "largest_move_of_a_slab_atom_Å": 0.25, "wavenumbers_cm-1": "76i 40 52 53 72 82 120 133 142 149 163 171 184 200 208 218 239 257 270 280 301 368 396 418 465 477 495 542 577 581 603 699 804 843 924 962 986 1030 1120 1263 1288 1322 1329 1377 1389 1410 1425 1446 1812 2847 2882 2890 2924 2978 3001 3010 3075", "structure_Å": "Ir1 0.00 0.00 2.66; C2 0.35 1.83 3.56; H3 -0.47 2.51 3.31; H4 0.23 1.48 4.61; C5 1.66 2.47 3.50; H6 2.23 2.38 1.43; C7 1.71 3.95 3.35; H8 0.98 4.34 2.62; H9 1.41 4.38 4.33; H10 2.72 4.32 3.12; C11 2.87 1.77 3.99; H12 2.76 0.69 4.00; H13 3.04 2.13 5.02; H14 3.76 2.08 3.42; F15 2.06 -0.22 1.94; F16 -1.80 1.24 1.90; F17 -0.32 -2.11 1.96; F18 1.04 -0.93 3.95; F19 -1.52 -0.22 3.78; Ir(s) 0.01 0.42 -0.22; Ir(s) 2.49 2.21 -0.19; Al(s) 2.49 -0.41 0.22; Al(s) -2.44 1.31 0.25; Al(s) 0.00 -2.21 0.23"}}, "notes": ["Whatever has over nine atoms other than H is in a wider cell than the rest. Each energy is taken against its own cell's clean slab."], "run_times": ["a search for a fragment's poses with the learned potential PET-MAD (131 atoms): 1,365 s on 16 vCPUs (Intel Xeon).", "a search for a step's saddles with the learned potential PET-MAD, 2 runs (131 atoms): 4,436 to 6,185 s each on 16 vCPUs (Intel Xeon).", "rev-vdW-DF2 search for a saddle and its ends in our DFT code, with the learned potential PET-MAD choosing the steps, 4 runs (131 atoms): 2,091 to 6,299 s each on 16 vCPUs (AMD EPYC, Intel Xeon).", "rev-vdW-DF2 relaxation of a slab in our DFT code (112 atoms): 81 s on 16 vCPUs (AMD EPYC).", "rev-vdW-DF2 single point on a slab in our DFT code, with a search for lower electronic states, 3 runs (112 to 131 atoms): 57 to 543 s each on 16 vCPUs (AMD EPYC).", "r²SCAN+rVV10 single point on a slab in our DFT code, with a search for lower electronic states, 2 runs (112 to 131 atoms): 245 to 309 s each on 16 vCPUs (AMD EPYC).", "optB88-vdW single point on a slab in our DFT code, with a search for lower electronic states, 2 runs (112 to 131 atoms): 75 to 81 s each on 16 vCPUs (AMD EPYC).", "RPBE single point on a slab in our DFT code, with a search for lower electronic states, 2 runs (112 to 131 atoms): 50 to 80 s each on 16 vCPUs (AMD EPYC).", "searches for saddles and their ends with a learned potential, and not DFT (131 atoms): 34 s on one shared H100.", "rev-vdW-DF2 force constants of an adsorbate by finite differences in our DFT code, 4 runs (131 atoms): 774 to 1,388 s each on 16 vCPUs (AMD EPYC, Intel Xeon)."]}